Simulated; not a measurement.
{"material": "amorphous SiO₂/largely crystalline HfO₂ with an oxide layer of 50% Dy and 50% Ra", "family": "dipole layers between amorphous silica and largely crystalline hafnia", "design": {"dopant": "Dy", "codopant": "Ra", "share": 50}, "added_cations_1e14_per_cm2": {"Dy": 3.63, "Ra": 3.63}, "method": "Learned potentials made this structure. NEP89 quenched the two films, and PET-MAD relaxed them, and then, with every mass set to 25 u, melted the middle of the stack at 5000 K, held it at 3200 K for 4.5 ps, cooled it to 1400 K in 9 ps and then to 100 K, and relaxed it. r²SCAN in our DFT code at 500 eV (PAW, Γ point, dipole correction) then relaxed it for up to 12 steps, towards 0.12 eV/Å. Atoms tagged 0 stayed where the potentials put them, and those tagged 2 moved as one body. The undoped stacks' and crystalline oxides' values were calculated beforehand in our DFT code, with the same PAW files. A threshold shift is the vacuum step of a blank, which is the same stack with a layer of HfO₂, less this stack's. The learned potential is poor for open 4f shells, so it melted Y in place of Dy, and only the DFT relaxation tells the two apart. There Dy is trivalent, with its 4f electrons held in the core, so their levels are left out of the gap.", "check_against_measurements": "This method missed its check: for six elements, differences between mean shifts were 0.32 V off, where 0.25 was allowed and predicting no change gives 0.44. That supports a large change's direction, and not its size. The other quantities are unchecked. Measured with Dy alone, in other stacks: about −0.25 V from a 1 nm cap, of which an unknown share reached the interface (Van Elshocht et al., Journal of Vacuum Science and Technology B 27, 209, 2009). No measured shift was compared for Ra.", "limits": "There is no silicon channel, gate metal or fixed charge, and the layer was put at the interface by hand. The potentials have no explicit long-range electrostatics. PET-MAD's energies favour large dipoles more than r²SCAN's do, so it probably exaggerates differences between layers. The slab's free faces can set its gap. The melt's height is fixed by an assumed volume for each oxide, which the added thickness mostly repeats.", "note": "This is one small glass. Its step scatters from glass to glass by 0.6 to 1.2 V, depending on the layer, so only the mean of many is a prediction. A state's shares are as our DFT code divides it among the atoms, and another division would give other shares.", "caution": "Some of these results are doubtful; see the notes after them.", "zero_of_the_shifts": "The blank only adds HfO₂ to HfO₂, which should shift nothing, yet its vacuum step lies 0.26 ± 0.05 V from that of the stack with no layer, for an unknown cause. So the zero of these shifts is unsure by about that much, and those from the blank were mostly more negative than the measured ones.", "threshold_shift_of_all_cells_V": {"mean": -0.805, "standard_error": 0.084, "cells": 126, "mean_from_the_stack_with_no_layer": -0.534}, "r2SCAN": {"vacuum_step_hafnia_less_silica_eV": -0.345, "slab_gap_eV": 3.7, "highest_filled_state_shares": {"O": 0.95, "Si": 0.0, "Hf": 0.04, "Dy": 0.0, "Ra": 0.0}, "lowest_empty_state_shares": {"O": 0.59, "Si": 0.03, "Hf": 0.23, "Dy": 0.09, "Ra": 0.06}, "threshold_shift_V": -1.244, "largest_force_left_eV_per_angstrom": 0.084, "dopants": {"Dy": {"effective_coordination_number": 4.89, "oxygen_bond_angstrom": 2.234, "share_of_its_oxygens_on_Si": 0.53, "share_of_its_oxygens_on_Hf": 0.53}, "Ra": {"effective_coordination_number": 6.08, "oxygen_bond_angstrom": 2.798, "share_of_its_oxygens_on_Si": 0.29, "share_of_its_oxygens_on_Hf": 0.71}}, "Si_O_Si_bridges": 41, "oxygens_on_one_Si": 14, "O_O_bonds": 0}, "structure_from_the_learned_potentials": {"cell_angstrom": [10.5, 10.5, 30.0], "elements": "O Si O O Si O O O O O O O Si Si O O Si Si O O Si O O O O O O Si Si O Si Si O Si Si Si O Si O O O Si Si O O O O O Si Si O O Si Si O O O O O O Si O O O O Si O O O O Si O O O O Hf O O Hf O O O O O O O Hf O O O O O O Hf O O O O Hf O O O Hf Hf O O Hf Hf O O O O O O O O Hf O Hf O Hf Hf O Hf O Hf O Hf O Hf Hf O Hf O O Hf O Hf Hf O O Hf O Hf Dy Ra O O O O Ra O O Dy O Dy O O Ra Dy O Ra", "tags": "111010100010011100000100100111111011000101011111000100100001010010110010122222112211112221212122112212111122211111121222122221212111212122211211111111111111111111", "positions_angstrom": [[3.395, 5.81, 10.294], [8.271, 7.007, 14.003], [9.487, 8.065, 14.135], [10.174, 3.996, 5.368], [5.498, 2.881, 11.303], [6.128, 1.006, 5.846], [5.735, 1.564, 10.385], [4.032, 7.667, 8.47], [0.287, 7.834, 7.684], [8.171, 8.088, 8.034], [3.549, 9.587, 13.283], [9.475, 1.37, 5.76], [5.433, 10.312, 6.741], [3.565, 4.334, 9.674], [9.544, 8.977, 10.031], [7.24, 9.328, 11.239], [9.619, 8.668, 8.434], [2.504, 10.096, 7.002], [2.319, 4.42, 5.747], [2.261, 8.677, 6.2], [0.765, 8.012, 6.14], [6.832, 6.975, 10.082], [1.303, 0.606, 6.629], [10.314, 9.224, 5.529], [7.752, 6.985, 12.481], [5.412, 8.695, 6.423], [7.575, 3.194, 5.67], [0.348, 2.716, 13.932], [3.942, 8.5, 12.212], [5.03, 3.964, 10.193], [6.796, 7.8, 11.466], [8.575, 10.162, 10.719], [10.206, 4.03, 9.952], [4.936, 7.294, 7.166], [5.932, 1.337, 15.443], [0.91, 4.0, 11.007], [6.409, 2.52, 7.973], [6.594, 1.3, 9.034], [6.242, 6.45, 7.613], [2.293, 3.496, 10.313], [8.523, 5.543, 8.592], [2.211, 6.593, 11.008], [10.264, 0.127, 6.413], [8.039, 0.828, 9.68], [8.598, 5.387, 14.27], [2.792, 7.295, 12.36], [4.409, 1.149, 14.976], [5.376, 7.779, 12.259], [9.132, 2.937, 6.077], [0.816, 5.0, 6.001], [6.099, 10.469, 8.223], [1.793, 7.74, 9.971], [6.217, 2.586, 6.347], [9.75, 4.507, 8.466], [9.208, 2.403, 14.014], [9.269, 3.171, 7.681], [0.504, 5.069, 7.599], [4.152, 6.164, 6.289], [0.719, 6.55, 5.436], [3.84, 9.128, 10.712], [3.755, 4.588, 6.52], [4.326, 2.618, 12.344], [2.544, 9.824, 8.594], [3.454, 4.271, 8.083], [1.059, 5.579, 11.504], [7.463, 6.754, 8.606], [6.835, 3.4, 12.108], [9.309, 0.231, 12.008], [3.888, 0.28, 6.6], [4.923, 3.544, 6.021], [3.082, 8.573, 9.395], [9.679, 10.195, 7.876], [3.819, 9.7, 18.926], [2.745, 2.436, 22.612], [0.02, 2.428, 22.806], [4.15, 7.677, 23.102], [2.778, 0.679, 24.563], [8.029, 0.68, 24.563], [0.046, 0.594, 19.355], [1.448, 0.707, 20.804], [0.013, 5.924, 22.811], [8.023, 4.179, 24.577], [1.133, 9.414, 18.876], [9.879, 0.085, 16.213], [3.849, 2.294, 18.778], [3.972, 7.927, 20.986], [9.396, 4.175, 23.102], [2.774, 4.176, 24.572], [0.339, 0.673, 24.621], [3.585, 4.777, 16.568], [2.737, 5.922, 22.614], [5.91, 1.339, 17.096], [7.987, 5.922, 22.616], [10.407, 7.759, 19.201], [7.996, 2.438, 22.616], [0.02, 9.423, 22.803], [6.642, 7.786, 20.373], [2.498, 7.814, 16.035], [1.487, 2.427, 24.194], [8.026, 7.675, 24.567], [1.445, 7.605, 20.633], [5.585, 7.682, 24.632], [5.073, 8.154, 19.261], [7.198, 6.716, 17.028], [1.232, 1.948, 18.571], [1.469, 4.198, 20.14], [4.15, 4.179, 23.101], [6.738, 2.43, 24.199], [5.266, 9.427, 22.81], [6.363, 2.717, 19.38], [9.259, 0.62, 20.973], [8.926, 3.947, 20.791], [6.375, 2.926, 15.123], [3.895, 4.197, 20.996], [6.851, 4.883, 17.378], [0.335, 7.676, 24.626], [5.273, 0.896, 19.384], [5.589, 0.679, 24.624], [9.401, 7.673, 23.099], [5.582, 4.179, 24.63], [3.196, 6.504, 17.292], [4.155, 0.68, 23.098], [2.774, 7.675, 24.569], [6.733, 5.928, 24.202], [5.271, 2.431, 22.809], [8.006, 2.229, 20.472], [5.263, 5.93, 22.815], [2.505, 9.436, 20.561], [2.744, 9.426, 22.613], [2.54, 5.822, 20.498], [7.692, 3.65, 13.827], [6.468, 9.714, 18.709], [1.486, 9.423, 24.194], [4.034, 6.243, 19.157], [7.996, 9.426, 22.614], [2.577, 2.5, 20.358], [0.332, 4.174, 24.628], [9.406, 0.675, 23.096], [6.736, 9.427, 24.196], [3.974, 0.74, 20.95], [8.957, 6.849, 17.97], [1.482, 5.923, 24.198], [9.286, 7.84, 20.869], [7.836, 9.376, 20.496], [5.161, 3.509, 17.408], [1.107, 6.422, 14.401], [1.094, 1.263, 14.051], [7.187, 0.378, 15.05], [0.641, 3.183, 12.363], [6.698, 0.594, 20.812], [10.403, 4.01, 17.804], [9.131, 9.494, 18.869], [1.416, 6.368, 18.344], [3.172, 1.157, 13.218], [7.2, 7.331, 15.166], [8.041, 0.212, 17.281], [5.336, 7.394, 17.394], [0.741, 3.814, 15.005], [6.667, 5.262, 20.459], [9.286, 10.409, 14.131], [8.9, 1.747, 18.639], [2.228, 10.422, 16.537]]}, "structure_after_r2SCAN": {"cell_angstrom": [10.5, 10.5, 30.0], "elements": "O Si O O Si O O O O O O O Si Si O O Si Si O O Si O O O O O O Si Si O Si Si O Si Si Si O Si O O O Si Si O O O O O Si Si O O Si Si O O O O O O Si O O O O Si O O O O Si O O O O Hf O O Hf O O O O O O O Hf O O O O O O Hf O O O O Hf O O O Hf Hf O O Hf Hf O O O O O O O O Hf O Hf O Hf Hf O Hf O Hf O Hf O Hf Hf O Hf O O Hf O Hf Hf O O Hf O Hf Dy Ra O O O O Ra O O Dy O Dy O O Ra Dy O Ra", "tags": "111010100010011100000100100111111011000101011111000100100001010010110010122222112211112221212122112212111122211111121222122221212111212122211211111111111111111111", "positions_angstrom": [[3.406, 5.817, 10.293], [8.465, 6.94, 13.969], [9.694, 7.971, 14.153], [10.174, 3.996, 5.368], [5.524, 2.866, 11.305], [6.128, 1.006, 5.846], [5.715, 1.553, 10.365], [4.032, 7.667, 8.47], [0.287, 7.834, 7.684], [8.171, 8.088, 8.034], [3.734, 9.596, 13.278], [9.475, 1.37, 5.76], [5.433, 10.312, 6.741], [3.575, 4.337, 9.684], [9.541, 8.991, 10.023], [7.17, 9.336, 11.114], [9.619, 8.668, 8.434], [2.504, 10.096, 7.002], [2.319, 4.42, 5.747], [2.261, 8.677, 6.2], [0.765, 8.012, 6.14], [6.871, 6.93, 10.094], [1.303, 0.606, 6.629], [10.314, 9.224, 5.529], [7.866, 7.133, 12.485], [5.412, 8.695, 6.423], [7.575, 3.194, 5.67], [0.426, 2.621, 13.909], [4.012, 8.483, 12.206], [5.038, 3.954, 10.199], [6.836, 7.801, 11.455], [8.547, 10.162, 10.72], [10.223, 4.055, 9.949], [4.936, 7.294, 7.166], [6.12, 1.351, 15.521], [0.925, 3.999, 11.019], [6.409, 2.52, 7.973], [6.594, 1.3, 9.034], [6.242, 6.45, 7.613], [2.302, 3.509, 10.306], [8.523, 5.543, 8.592], [2.231, 6.599, 11.033], [10.264, 0.127, 6.413], [8.046, 0.851, 9.669], [8.777, 5.303, 14.026], [2.83, 7.316, 12.365], [4.588, 1.128, 15.092], [5.416, 7.702, 12.231], [9.132, 2.937, 6.077], [0.816, 5.0, 6.001], [6.099, 10.469, 8.223], [1.8, 7.739, 9.984], [6.217, 2.586, 6.347], [9.75, 4.507, 8.466], [9.293, 2.298, 13.996], [9.269, 3.171, 7.681], [0.504, 5.069, 7.599], [4.152, 6.164, 6.289], [0.719, 6.55, 5.436], [3.879, 9.105, 10.702], [3.755, 4.588, 6.52], [4.38, 2.625, 12.379], [2.544, 9.824, 8.594], [3.454, 4.271, 8.083], [1.101, 5.567, 11.541], [7.463, 6.754, 8.606], [6.903, 3.346, 12.051], [9.234, 0.171, 12.049], [3.888, 0.28, 6.6], [4.923, 3.544, 6.021], [3.087, 8.574, 9.408], [9.679, 10.195, 7.876], [3.979, 9.768, 19.03], [2.875, 2.524, 22.73], [0.149, 2.516, 22.924], [4.279, 7.766, 23.22], [2.907, 0.767, 24.681], [8.159, 0.768, 24.681], [0.223, 0.67, 19.486], [1.603, 0.77, 20.945], [0.143, 6.012, 22.929], [8.153, 4.267, 24.695], [1.296, 9.484, 19.0], [10.013, 0.003, 16.269], [4.035, 2.384, 18.888], [4.133, 8.019, 21.09], [9.526, 4.263, 23.22], [2.903, 4.264, 24.69], [0.468, 0.761, 24.739], [3.777, 4.813, 16.661], [2.866, 6.01, 22.732], [6.137, 1.435, 17.168], [8.116, 6.01, 22.734], [10.575, 7.836, 19.334], [8.126, 2.526, 22.734], [0.15, 9.511, 22.921], [6.807, 7.858, 20.47], [2.673, 7.775, 16.134], [1.617, 2.515, 24.312], [8.156, 7.764, 24.685], [1.598, 7.689, 20.777], [5.714, 7.77, 24.75], [5.252, 8.23, 19.357], [7.406, 6.73, 17.119], [1.401, 2.047, 18.752], [1.617, 4.278, 20.311], [4.279, 4.267, 23.219], [6.868, 2.518, 24.317], [5.395, 9.515, 22.928], [6.524, 2.79, 19.487], [9.42, 0.706, 21.092], [9.091, 4.011, 20.876], [6.549, 2.922, 15.1], [4.046, 4.279, 21.111], [7.091, 4.902, 17.475], [0.464, 7.764, 24.744], [5.43, 0.974, 19.513], [5.719, 0.767, 24.742], [9.531, 7.762, 23.217], [5.712, 4.267, 24.748], [3.421, 6.531, 17.405], [4.285, 0.769, 23.216], [2.904, 7.763, 24.687], [6.863, 6.016, 24.32], [5.4, 2.519, 22.927], [8.168, 2.309, 20.572], [5.392, 6.018, 22.933], [2.666, 9.504, 20.67], [2.873, 9.514, 22.731], [2.703, 5.904, 20.59], [7.832, 3.574, 13.746], [6.63, 9.81, 18.826], [1.616, 9.511, 24.312], [4.258, 6.308, 19.286], [8.125, 9.514, 22.732], [2.723, 2.574, 20.455], [0.462, 4.262, 24.746], [9.536, 0.763, 23.214], [6.866, 9.515, 24.314], [4.126, 0.828, 21.064], [9.16, 6.906, 18.073], [1.612, 6.011, 24.316], [9.459, 7.952, 20.989], [7.993, 9.446, 20.607], [5.372, 3.55, 17.516], [1.326, 6.245, 14.475], [1.168, 1.166, 13.999], [7.343, 0.345, 15.146], [0.639, 3.142, 12.336], [6.853, 0.669, 20.933], [10.49, 4.168, 18.114], [9.291, 9.56, 18.975], [1.657, 6.416, 18.538], [3.323, 1.144, 13.372], [7.442, 7.15, 15.209], [8.223, 0.271, 17.393], [5.556, 7.435, 17.492], [0.87, 3.691, 14.982], [6.709, 5.303, 20.627], [9.414, 10.314, 14.201], [9.069, 1.799, 18.747], [2.347, 10.381, 16.626]]}, "notes_on_the_results": {"known_limit": "Where our DFT code holds a lanthanide's 4f shell in the core, it uses pslibrary's PAW files with an added f projector. That projector was set by agreement with VASP, so a repeat in VASP isn't wholly independent. "}, "run_times": ["melt and quench of 2 cells with the learned potential PET-MAD, 64 runs (162 atoms): 3,016 to 5,166 s each on 4 vCPUs (AMD EPYC, Intel Xeon).", "r²SCAN relaxation in our DFT code, 126 runs (162 atoms): 286 to 3,027 s each on 16 vCPUs (AMD EPYC, Intel Xeon).", "HSE06 single point in our DFT code, 4 runs (162 atoms): 567 to 840 s each on 16 vCPUs (AMD EPYC)."]}